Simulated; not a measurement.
{"formula": "Al2W3O12", "space_group": "Pbcn", "property": "the optical frequencies, with the atoms that move in each", "method": {"name": "lattice dynamics at Γ, starting from the crystal as relaxed in r²SCAN", "program": "our DFT code", "run_in": "r²SCAN", "as_run": ["Our DFT code calculated the vibrations at Γ by perturbation theory in r²SCAN, for the relaxed crystal."], "in_general": "The harmonic frequencies at the zone centre of the primitive cell are calculated in the ground state's own method and magnetic order, for a metal or an insulator. They leave out the longitudinal shift, anharmonicity and the rest of the zone, so they can't show that a crystal is stable. Against 15 or more crystals' measurements, r²SCAN's and HSE06's highest frequency was typically 2 or 3% off, more if soft. Our DFT code gives the force constants, or VASP the forces on displaced atoms, from which our own scripts take them. The scripts impose the crystal's symmetry and the acoustic sum rule, and find the modes."}, "notes": ["Our DFT code calculated the vibrations at Γ by perturbation theory in r²SCAN, for the relaxed crystal."], "structure": {"cell": {"a": 12.607, "b": 9.075, "c": 9.159}, "sites": [["Al", "8d", 0.1195, 0.2503, 0.0346], ["W", "4c", 0, 0.524, 0.25], ["W", "8d", 0.1448, 0.103, 0.3805], ["O", "8d", 0.0209, 0.1815, 0.4263], ["O", "8d", 0.0642, 0.3651, 0.8817], ["O", "8d", 0.0961, 0.4099, 0.165], ["O", "8d", 0.1394, 0.0902, 0.9076], ["O", "8d", 0.1703, 0.1369, 0.193], ["O", "8d", 0.2444, 0.1818, 0.4922]], "relaxed_in": "r²SCAN", "starting_structure": "a calculated one from the Materials Project"}, "values": {"lowest_optical_vibration_at_Γ_in_cm⁻¹": 24, "highest_vibration_at_Γ_without_the_longitudinal_shift_in_cm⁻¹": 1059}, "notes_on_the_results": {"notes": ["Optical vibrations at Γ in cm⁻¹, each with the element that has the largest share of its kinetic energy: 24 (84% O), 53 (53% O), 57 (61% W), 59 (63% W), 64 (63% W), 69 (63% W), 69 (63% W), 72 (57% W), 73 (61% W), 75 (63% W), 76 (56% W), 80 (71% W), 90 (58% O), 91 (71% O), 92 (61% W), 93 (91% O), 95 (60% O), 97 (65% W), 97 (62% W), 102 (59% O), 104 (65% W), 107 (65% W), 109 (72% O), 109 (71% W), 115 (55% W), 117 (75% W), 118 (55% W), 120 (74% W), 124 (47% W), 125 (72% W), 129 (64% W), 130 (52% W), 130 (79% W), 132 (65% W), 134 (75% W), 134 (74% W), 135 (51% W), 152 (74% O), 156 (60% W), 158 (93% O), 159 (69% O), 161 (50% O), 163 (71% O), 164 (64% W), 167 (58% W), 173 (85% O), 184 (74% O), 194 (83% O), 199 (86% O), 199 (76% O), 204 (82% O), 207 (76% O), 210 (87% O), 211 (78% O), 215 (76% O), 221 (90% O), 225 (83% O), 226 (92% O), 234 (83% O), 236 (81% O), 240 (89% O), 242 (84% O), 244 (88% O), 247 (90% O), 248 (92% O), 269 (80% O), 272 (83% O), 272 (97% O), 273 (95% O), 276 (74% O), 278 (78% O), 281 (80% O), 281 (90% O), 283 (80% O), 287 (75% O), 287 (91% O), 292 (87% O), 293 (79% O), 294 (77% O), 296 (93% O), 299 (76% O), 300 (78% O), 301 (79% O), 302 (89% O), 302 (92% O), 302 (88% O), 305 (91% O), 312 (84% O), 312 (92% O), 313 (84% O), 321 (81% O), 321 (88% O), 321 (83% O), 327 (93% O), 334 (91% O), 335 (78% O), 337 (88% O), 338 (88% O), 342 (87% O), 344 (84% O), 347 (92% O), 351 (76% O), 352 (82% O), 352 (91% O), 352 (87% O), 354 (81% O), 356 (85% O), 360 (70% O), 365 (97% O), 367 (88% O), 368 (79% O), 370 (67% O), 371 (89% O), 374 (97% O), 377 (77% O), 379 (90% O), 383 (95% O), 390 (75% O), 390 (88% O), 391 (80% O), 392 (94% O), 393 (88% O), 394 (82% O), 395 (89% O), 396 (76% O), 396 (91% O), 400 (96% O), 405 (84% O), 408 (77% O), 426 (73% Al), 427 (64% Al), 434 (70% Al), 434 (68% Al), 435 (57% Al), 435 (74% Al), 438 (64% Al), 441 (66% Al), 442 (54% Al), 443 (64% Al), 445 (55% Al), 447 (65% Al), 450 (51% Al), 452 (54% Al), 457 (57% Al), 468 (54% Al), 469 (70% Al), 474 (72% Al), 475 (66% Al), 480 (70% Al), 480 (52% Al), 500 (68% Al), 514 (70% Al), 516 (70% Al), 841 (89% O), 843 (90% O), 844 (89% O), 846 (89% O), 846 (90% O), 851 (89% O), 854 (89% O), 854 (89% O), 855 (89% O), 857 (90% O), 868 (90% O), 887 (90% O), 891 (91% O), 892 (90% O), 896 (91% O), 896 (90% O), 900 (91% O), 902 (91% O), 902 (91% O), 904 (91% O), 904 (90% O), 907 (91% O), 907 (90% O), 909 (91% O), 910 (90% O), 918 (91% O), 920 (91% O), 920 (91% O), 921 (91% O), 996 (94% O), 997 (92% O), 1003 (96% O), 1015 (96% O), 1022 (96% O), 1033 (97% O), 1034 (96% O), 1034 (96% O), 1037 (98% O), 1039 (98% O), 1041 (95% O), 1042 (93% O), 1043 (97% O), 1044 (97% O), 1051 (96% O), 1052 (97% O), 1055 (98% O), 1057 (95% O), 1059 (100% O). In a polar crystal these are the transverse frequencies.", "Each element's frequency in cm⁻¹, if one of its atoms moved in every primitive cell, all in step, with the other atoms held, as a root mean square over sites and directions: Al 419, W 321 and O 584. The root mean square of all the frequencies at Γ, with the three acoustic ones as zero, is 528 cm⁻¹."]}, "run_times": {"this_calculation": ["Our DFT code, r²SCAN DFPT Γ-point phonons with their ground state (68 atoms, 8 k-points): 3.8 min on 16 vCPUs (AMD EPYC)."]}}